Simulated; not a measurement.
{"formula": "Y4AgZnAl2", "space_group": "R-3m", "property": "relaxed structure and formation energy", "method": {"name": "r²SCAN", "program": "dft", "known_error": "On alloys and other crystals with few anions or none in our tests, it missed measured formation enthalpies by 0.05 eV per atom and volumes by 1.5% on average. Its competing phases and elements may have used any of our builds. Put on one zero, their energies agreed within 0.13 meV per atom in nine of ten, but about one magnetic run in fifty ended in another state."}, "notes": ["A learned potential took the relaxation's first steps, and DFT finished it. No distortion of lower symmetry was looked for, except any that an order of spins or orbitals brings, so the crystal may be unstable against one.", "The hull is built from a list of measured and predicted phases of these elements, in the same method. Most of those were relaxed by a learned potential and then loosely by DFT, which in a few left the potential's cell as it was.", "In our tests the cohesive energies of 22 transition metals missed by 0.4 eV per atom on average, and a compound carries its elements' errors in proportion.", "The states at the Fermi level are averaged over about 0.1 eV.", "A label such as Y1 counts that element's sites, in the structure's order.", "The formation energy is relative to hcp Y (ferromagnetic in r²SCAN, unlike the real metal; the moments lower that metal by about 40 meV per Y atom), fcc Ag, hcp Zn and fcc Al.", "Our list of phases has no other structure of this formula, so none was compared."], "structure": {"cell": {"a": 5.116, "c": 25.038}, "sites": [["Y", "6c", 0, 0, 0.1261], ["Y", "6c", 0, 0, 0.3761], ["Ag", "3a", 0, 0, 0], ["Zn", "3b", 0, 0, 0.5], ["Al", "6c", 0, 0, 0.2504]], "relaxed_in": "r²SCAN", "before_relaxation": {"source": "a calculated one from the Alexandria database", "space_group": "R-3m", "cell": {"a": 5.128, "c": 25.138}, "sites": [["Y", "6c", 0, 0, 0.1263], ["Y", "6c", 0, 0, 0.3763], ["Ag", "3a", 0, 0, 0], ["Zn", "3b", 0, 0, 0.5], ["Al", "6c", 0, 0, 0.2503]]}}, "values": {"formation_energy_eV_per_atom": -0.402, "energy_above_hull_meV_per_atom": 17, "cohesive_energy_eV_per_atom": 3.9, "band_gap_eV": 0.0, "states_at_fermi_level_per_eV_per_atom": 0.72, "unenhanced_sommerfeld_coefficient_mJ_per_K2_per_mol_of_atoms": 1.7, "density_g_per_cm3": 5.12, "volume_Å3_per_atom": 23.64, "magnetic_order": "none", "dimensions_of_bonding": 3, "is_polar": false, "nearest_neighbours_Å": {"Y–Zn": 3.1, "Y–Al": 3.11, "Y–Ag": 3.14}, "neighbours": {"Y1": "4 Al (1 at 3.11 and 3 at 3.14 Å), 3 Zn at 3.12 Å, 1 Ag at 3.16 Å and 6 Y (3 at 3.59 and 3 at 3.62 Å)", "Y2": "1 Zn at 3.10 Å, 4 Al (3 at 3.12 and 1 at 3.15 Å), 3 Ag at 3.14 Å and 6 Y (3 at 3.62 and 3 at 3.65 Å)", "Ag": "8 Y (6 at 3.14 and 2 at 3.16 Å)", "Zn": "8 Y (2 at 3.10 and 6 at 3.12 Å) [cube]", "Al": "8 Y at 3.11 to 3.15 Å"}, "shortest_distances_of_other_pairs_Å": {"Ag–Al": 3.61, "Zn–Al": 3.62}, "lowest_mixture_of_other_formulas": [{"formula": "YAl", "space_group": "Pbcm", "share_of_atoms": 0.5, "formation_energy_eV_per_atom": -0.479, "structure_is_by_analogy": true}, {"formula": "Y3Ag2Zn", "space_group": "P4/mmm", "share_of_atoms": 0.25, "formation_energy_eV_per_atom": -0.349, "structure_is_from": "Alexandria"}, {"formula": "Y3AgZn2", "space_group": "P4/mmm", "share_of_atoms": 0.25, "formation_energy_eV_per_atom": -0.369, "structure_is_from": "OQMD"}], "energy_above_that_mixture_meV_per_atom": 17}, "notes_on_the_results": {"notes": ["No lower state came from starting with parallel or opposed spins."]}, "run_times": {"relaxation_and_ground_state": ["The learned potential PET-MAD, first guess at the structure, which DFT may not use (8 atoms): 16 s on 4 vCPUs (AMD EPYC).", "r²SCAN single point, 11 runs: from 7 s (8 atoms, 196 k-points, light settings) to 31 s (16 atoms, 98 k-points, spin-polarised, light settings) on 4 vCPUs (AMD EPYC), summing to 3.0 min.", "r²SCAN relaxation (8 atoms, 242 k-points, 4 steps): 7 s on 16 vCPUs (AMD EPYC).", "r²SCAN single point with band energies (8 atoms, 256 k-points, bands at 150 k-points): 7 s on 16 vCPUs (AMD EPYC).", "Together these used 17 vCPU-minutes."]}}